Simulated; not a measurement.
{"formula": "CaCu2Si", "space_group": "R3m", "property": "band gap", "method": {"name": "HSE06, without phonons or spin–orbit coupling", "program": "dft", "known_error": "In our tests HSE06 closed several narrow gaps, of up to 0.3 eV, and an optical one of 0.75 eV. A zero can also be false where the real crystal has a lower symmetry."}, "values": {"band_gap_eV": 0.0}, "structure": {"cell": {"a": 4.082, "c": 15.237}, "sites": [["Ca", "3a", 0, 0, 0], ["Cu", "3a", 0, 0, 0.1906], ["Cu", "3a", 0, 0, 0.487], ["Si", "3a", 0, 0, 0.8045]], "relaxed_in": "r²SCAN", "starting_structure": "a calculated one from the Alexandria database"}, "ground_state": {"method": "r²SCAN", "program": "dft", "energy_above_hull_meV_per_atom": 53, "band_gap_eV": 0.0, "magnetic_order": "none"}, "notes_on_the_results": {"notes": ["The remaining notes are on the crystal's structure and ground state.", "The crystal lies 53 meV per atom above another structure of this formula, one from Alexandria in space group P6_3/mmc."]}, "run_times": {"this_property": ["HSE06 single point with band energies (4 atoms, 196 k-points, bands at 5 k-points): 10 s on 16 vCPUs (AMD EPYC)."]}}